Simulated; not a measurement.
{"film": "amorphous In–Ga–Zn oxide (In:Ga:Zn = 1:4:1)", "defect": "an oxygen vacancy", "method": "Plane-wave PAW DFT in VASP 6.6.1, with the potentials In_d, Ga_d_GW, Zn, O and H, at 450 eV, in a periodic amorphous cell of about 72 metal atoms, made self-consistent at the one k-point (¼, ¼, ¼). Each run begins with a rough one in PBEsol, which in a charged cell gives a BRMIX warning, as it starts from neutral atoms. Every run is a single point at a structure that r²SCAN relaxed in our DFT code, in a cell that a learned potential had quenched. A defect's structure is a minimum from a search about one site. It needn't be the lowest there, nor its charge the stable one. The cell has one defect for about 100 O, and a uniform background cancels any charge. Its O are matched to the perfect film's by the least movement, which also names any vacant site, and a distance from the defect is from the nearest of that site and its H. r²SCAN and LAK are meta-GGAs, and HSE06 is a screened hybrid. A quadrupole coupling, as NMR sees it, is C_Q = eQV_zz/h, where V_zz is the largest principal value in size of the electric field gradient at the nucleus, with the atoms at rest and no spin. η is that tensor's asymmetry, from 0 to 1, and near 1 the sign of C_Q means little. Q is 2.85783 for ²H, −25.58 for ¹⁷O, 772 for ¹¹⁵In, 107 for ⁷¹Ga and 122 for ⁶⁷Zn, in mb (Pyykkö, Mol. Phys. 116, 1328, 2018), the last good to 8%. The cores are frozen, so their polarisation is left out. The atoms described are any H, any hydroxyl's O, the nearest metal to any H on metal and, where electrons are trapped, the nearby metal or pair of metals whose spheres gain most s electrons in r²SCAN. Beside an H, those must also match the metals that hold the electrons in our DFT code. If that leaves no O or no metal, the most changed one is added, which is that within 4 Å whose 1s level the defect moves most, up or down. In, Ga and Zn count as bonded to O within 2.65, 2.35 and 2.5 Å, and to H within 2.45, 2.2 and 2.25, and H to O within 1.3.", "film's_making": "The film is modelled by 8 cubic, periodic and stoichiometric cells of 174 atoms, with no surface and no hydrogen of their own. A learned potential cooled each from a melt, at 10 K/ps from 1,900 to 700 K, at no pressure. r²SCAN relaxed the cells to zero pressure, though a cube keeps a shear stress of about 1 GPa, and aged them: it put a vacancy (neutral, and +2) or a proton at each O, or a hydride beside each metal atom, relaxed, undid that and relaxed again, and kept any form that was over 0.04 eV lower with no O–O or metal–metal bond. A wider search can still find lower ones. A sputtered or ALD film isn't made so, and its structure may differ.", "known_errors": "Against PySCF's r²SCAN with all electrons in 11 small molecules, the gradients at In, Ga and Zn were on average 10 to 12% too small with the usual potentials, and 2 to 4% with semicore ones, which free the next s and p shells. With either they were about 4% too small at O, and 3% too large at H. In four cells of amorphous InGaZnO₄, semicore potentials raised In's by 10%, Ga's by 9% and Zn's by 4%. No value here is corrected for that. In five defects' cells with the usual potentials, a cutoff of 600 eV or four k-points moved an element's in r²SCAN by under 1% on average. No larger cell was tried, and no second code has repeated a film.", "lab_check": "Against seven measured couplings of Zn, Ga and O in crystalline oxides and hydroxides, r²SCAN's median miss was 20%, which misses our bar of 15%, LAK's 20% and HSE06's 18%. r²SCAN's were 20 to 26% too small at three Ga, 43% at the one Zn, and up to 17% too large at three O. With semicore potentials, which we tried afterwards, its median miss was 18%. We found none at In or H, or in a film.", "series": "Quadrupole couplings: oxygen vacancies in amorphous In–Ga–Zn oxide (In:Ga:Zn = 1:4:1)", "cell": {"name": "cell 4, site 149", "atoms_with_no_defect": "In12 Ga48 Zn12 O102", "side_Å": 12.87, "film's_density_g/cm³": 5.53}, "charge": "0", "metals_about_the_vacant_site_in_the_perfect_film": "InGa2Zn", "atoms_within_4_Å_of_the_defect_or_described_below,_by_their_numbers_in_this_cell,_xyz_in_Å": "the vacant site: 0.00 0.00 0.00; Ga 48: -0.94 -0.76 0.87; Zn 70: 0.60 1.15 1.13; Ga 33: -0.41 1.40 -1.78; In 2: 1.23 -1.61 -1.15; O 92: 1.15 0.28 -2.15; O 155: 0.68 2.41 -0.57; O 99: 0.02 -2.56 0.40; O 139: -2.48 -0.90 -0.21; O 79: -2.03 1.78 -0.88; O 83: 2.73 -1.02 0.26; O 171: -1.55 0.05 -2.72; O 75: -1.76 -0.83 2.55; O 170: -0.46 1.95 2.59; O 82: 2.40 1.25 1.97; O 169: 1.37 -1.42 2.76; O 118: -0.53 -2.56 -2.21; Ga 26: -3.07 0.31 -1.62; Ga 58: 2.82 -0.53 2.09; In 0: 2.60 1.86 -1.84; Ga 55: -1.15 -3.50 -0.76; Ga 42: -1.61 0.85 3.48", "nuclei": [{"nucleus": "¹⁷O of atom 92", "is": "the most changed O within 4 Å", "neighbours_(and_how_many_O_each_metal_has)": "Ga at 1.95 Å (5 O), Ga at 2.10 Å (5 O), In at 2.14 Å (5 O), In at 2.17 Å (6 O)", "from_the_defect_Å": 2.45, "in_the_perfect_film": "Ga at 1.97 Å (5 O), Ga at 1.99 Å (6 O), In at 2.16 Å (6 O), In at 2.17 Å (6 O)", "moved_from_there_Å": 0.16, "in_the_perfect_film_in_r²SCAN": {"C_Q_MHz": 1.61, "η": 1.0}, "C_Q_MHz": {"r²SCAN": -2.26, "LAK": -2.12, "HSE06": -2.38}, "η": {"r²SCAN": 0.49, "LAK": 0.52, "HSE06": 0.43}}, {"nucleus": "⁷¹Ga of atom 48", "is": "a metal with a share of the trapped electrons", "neighbours": "O at 1.87, 1.89 and 2.09 Å; nearest metal Zn at 2.47 Å", "from_the_defect_Å": 1.49, "in_the_perfect_film": "O at 1.81, 1.83, 1.84 and 1.94 Å; nearest metal Ga at 3.02 Å", "moved_from_there_Å": 0.42, "s_electrons_gained_in_r²SCAN": 0.13, "in_the_perfect_film_in_r²SCAN": {"C_Q_MHz": 19.5, "η": 0.83}, "C_Q_MHz": {"r²SCAN": 26.7, "LAK": -27.5, "HSE06": 27.6}, "η": {"r²SCAN": 0.95, "LAK": 0.99, "HSE06": 0.98}}, {"nucleus": "⁶⁷Zn of atom 70", "is": "a metal with a share of the trapped electrons", "neighbours": "O at 1.98, 2.00 and 2.12 Å; nearest metal Ga at 2.47 Å", "from_the_defect_Å": 1.71, "in_the_perfect_film": "O at 1.94, 1.95, 1.97, 2.10 and 2.48 Å; nearest metal Ga at 2.96 Å", "moved_from_there_Å": 0.31, "s_electrons_gained_in_r²SCAN": 0.06, "in_the_perfect_film_in_r²SCAN": {"C_Q_MHz": 21.5, "η": 0.47}, "C_Q_MHz": {"r²SCAN": 14.3, "LAK": 14.6, "HSE06": 14.9}, "η": {"r²SCAN": 0.81, "LAK": 0.89, "HSE06": 0.87}}], "other_atoms_within_4_Å": {"columns": "the atom (and its neighbours), its distance from the defect in Å, C_Q in MHz in the perfect film in r²SCAN, the same here in r²SCAN, LAK and HSE06, and η here in r²SCAN", "rows": ["Ga 33 (5 O, was 6 O) 2.30 11.5 18.7 18.8 19.3 0.31", "In 2 (5 O, was 6 O) 2.33 72 127 126 134 0.30", "O 155 (InGa2Zn) 2.57 -3.45 -3.00 -2.87 -3.15 0.21", "O 99 (InGa2Zn) 2.59 2.39 0.86 0.87 0.80 0.72", "O 139 (Ga3) 2.65 4.85 4.73 4.38 4.89 0.52", "O 79 (Ga3) 2.84 5.17 5.05 4.74 5.19 0.41", "O 83 (InGa2) 2.93 5.75 5.71 5.34 5.93 0.55", "O 171 (Ga3Zn) 3.13 3.46 3.12 2.98 3.22 0.97", "O 75 (Ga3) 3.21 6.60 6.20 5.86 6.37 0.15", "O 170 (Ga2Zn) 3.27 5.44 5.31 4.89 5.52 0.54", "O 82 (Ga2Zn) 3.35 4.23 4.32 4.00 4.50 0.75", "O 169 (Ga2Zn) 3.39 3.75 3.97 3.73 4.13 0.78", "O 118 (InGa2) 3.42 5.16 5.16 4.80 5.37 0.64", "Ga 26 (5 O) 3.48 23.3 24.3 24.3 25.1 0.26", "Ga 58 (4 O) 3.55 12.0 13.3 13.3 13.8 0.57", "In 0 (6 O) 3.69 -284 -303 -301 -320 0.53", "Ga 55 (4 O) 3.77 16.4 -15.6 -15.7 -16.2 0.50", "Ga 42 (5 O) 3.92 12.3 15.0 15.1 15.7 0.26"]}, "run_times": ["r²SCAN ground state, with core levels and field gradients, in VASP, 2 runs (173 to 174 atoms): 825 to 909 s each on 16 vCPUs (Intel Xeon).", "LAK ground state, with core levels and field gradients, in VASP (173 atoms): 837 s on 16 vCPUs (AMD EPYC).", "HSE06 ground state, with core levels and field gradients, in VASP (173 atoms): 4,433 s on 16 vCPUs (AMD EPYC)."]}